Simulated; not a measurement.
{"formula": "Ni12SiSb3", "space_group": "P4/mmm", "property": "Bader charges", "method": {"name": "r²SCAN, with Bader's analysis of the density", "program": "our DFT code", "known_error": "In our tests on over 100 crystals, our DFT code's and VASP's mean charges of an element differed by 0.01 e in the median, and by about 0.3 e at most, in perchlorates, where our DFT code's match a calculation with all the electrons."}, "notes": ["Sites are numbered by element in the order of the structure's list, and are given only where an element's atoms differ by 0.05 e or more.", "A Bader charge is not an oxidation state: in a salt it's usually smaller, and in an alloy it also counts how the atoms share the space.", "Our own script averages the atoms' charges, and gives any maximum of the density on a bond between two like atoms of a non-metal or metalloid to those atoms.", "Electrons between the atoms, as in an electride, count as an atom's unless the density has a maximum there.", "The values leave out spin–orbit coupling."], "structure": {"cell": {"a": 3.646, "c": 14.479}, "sites": [["Ni", "1a", 0, 0, 0], ["Ni", "1b", 0, 0, 0.5], ["Ni", "2g", 0, 0, 0.2421], ["Ni", "4i", 0, 0.5, 0.1117], ["Ni", "4i", 0, 0.5, 0.3712], ["Si", "1c", 0.5, 0.5, 0], ["Sb", "1d", 0.5, 0.5, 0.5], ["Sb", "2h", 0.5, 0.5, 0.2417]], "relaxed_in": "r²SCAN", "starting_structure": "a calculated one from the Alexandria database"}, "values": {"mean_charges_e": {"Ni": -0.12, "Si": 0.4, "Sb": 0.33}, "charges_of_unlike_sites_e": {"Ni1": -0.05, "Ni2": -0.12, "Ni3": -0.12, "Ni4": -0.14, "Ni5": -0.1}, "mean_basin_volumes_Å3": {"Ni": 11.1, "Si": 11.2, "Sb": 16.1}}, "ground_state": {"method": "r²SCAN", "program": "our DFT code", "energy_above_hull_meV_per_atom": 41, "magnetic_order": "none"}, "run_times": {"this_property": ["Our DFT code, r²SCAN single point with Bader charges (16 atoms, 1,176 k-points): 28 s on 16 vCPUs (AMD EPYC)."]}}